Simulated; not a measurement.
{"formula": "Na3AuS2", "space_group": "R-3c", "property": "orbital make-up of the electronic states", "method": {"name": "r²SCAN, with Löwdin's projections of the states", "program": "our DFT code", "known_error": "In our tests on 61 crystals, our DFT code and VASP agreed within 0.05 eV on a centre and 1 point on a share nine times in ten, but another choice of orbitals often changes a share by 10 to 60% of itself, and typically moves a centre by 0.1 eV, or by 0.3 for an early metal's d and 0.7 for a metal's p."}, "notes": ["Our DFT code projects the states on free atoms' orbitals, made orthogonal by Löwdin's method, and our own script averages over energy, so counts and shares are approximate.", "A shell's centre is the mean energy of the middle 80% of its filled states, over all its element's atoms, and its marks are the means around their 10% and 90% points. Its count includes its share of the bonds, so a formally empty shell has one too.", "Energies are from the valence-band top, and states are counted down to −12 eV, or −17 for S 3p. A shell may have gaps between its marks, so its centre is a mean and needn't be a level. Weight in a distant band can pull a mark far out, and the centre too.", "The shares of the highest filled and the lowest empty state are means over any states that are degenerate with them. Those within 0.3 eV can differ, since a flatter band nearby can outweigh that state.", "These states are calculated without spin–orbit coupling, which would split Au 5d.", "The remaining notes are on the crystal's structure and ground state.", "The gap in r²SCAN is typically 20 to 30% too narrow, by our tests."], "caution": "Some of these results are doubtful; see the notes after them.", "values": {"filled_shells": {"Au 5d": {"electrons_per_atom": 9.5, "centre_eV": -3.34, "lower_mark_eV": -4.3, "upper_mark_eV": -1.7}, "S 3p": {"electrons_per_atom": 5.1, "centre_eV": -1.6, "lower_mark_eV": -4.2, "upper_mark_eV": -0.3}}, "shares_within_0.3_eV_of_the_valence_band_top_percent": {"S 3p": 79, "Au 5d": 18, "the rest": 3}, "shares_within_0.3_eV_of_the_conduction_band_bottom_percent": {"S 3p": 17, "Au 5d": 11, "the rest": 72}, "shares_of_the_highest_filled_state_percent": {"S 3p": 82, "Au 5d": 16, "the rest": 1}, "shares_of_the_lowest_empty_state_percent": {"S 3p": 17, "Au 5d": 15, "the rest": 68}}, "structure": {"cell": {"a": 7.591, "c": 16.68}, "sites": [["Na", "18e", 0.2837, 0, 0.25], ["Au", "6b", 0, 0, 0], ["S", "12c", 0, 0, 0.1384]], "relaxed_in": "r²SCAN", "starting_structure": "a measured one from the Crystallography Open Database"}, "ground_state": {"method": "r²SCAN", "program": "our DFT code", "energy_above_hull_meV_per_atom": 0, "magnetic_order": "none"}, "notes_on_the_results": {"notes": ["The rest of the states lies in shells that aren't named, such as most elements' outer s, or in no orbital, as between the atoms. At the conduction-band bottom it is so large that the named shells are a poor description. Most metals' empty p shells aren't projected on, so their neighbours' counts and shares take in part of that weight."]}, "run_times": {"this_property": ["Our DFT code, r²SCAN single point with density of states (12 atoms, 4×4×4 k-mesh, 9×9×9 k-mesh for the density of states): 12 s on 16 vCPUs (AMD EPYC)."]}}